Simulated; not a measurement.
{"formula": "YPdAl", "space_group": "Pbcm", "property": "Bader charges", "method": {"name": "r²SCAN, with Bader's analysis of the density", "program": "our DFT code", "known_error": "In our tests on over 100 crystals, our DFT code's and VASP's mean charges of an element differed by 0.01 e in the median, and by about 0.3 e at most, in perchlorates, where our DFT code's match a calculation with all the electrons."}, "notes": ["A Bader charge is not an oxidation state: in a salt it's usually smaller, and in an alloy it also counts how the atoms share the space.", "Our own script averages the atoms' charges, and gives any maximum of the density on a bond between two like atoms of a non-metal or metalloid to those atoms.", "Electrons between the atoms, as in an electride, count as an atom's unless the density has a maximum there."], "caution": "The crystal's structure or ground state is in some doubt; see the notes after the results.", "structure": {"cell": {"a": 5.496, "b": 7.925, "c": 5.486}, "sites": [["Y", "4d", 0.1494, 0.102, 0.25], ["Pd", "4d", 0.3594, 0.4617, 0.25], ["Al", "4c", 0.6425, 0.25, 0]], "relaxed_in": "r²SCAN", "starting_structure": "a calculated one from the Alexandria database"}, "values": {"mean_charges_e": {"Y": 1.62, "Pd": -2.25, "Al": 0.63}, "mean_basin_volumes_Å3": {"Y": 16.3, "Pd": 28.2, "Al": 15.3}}, "ground_state": {"method": "r²SCAN", "program": "our DFT code", "energy_above_hull_meV_per_atom": 34, "magnetic_order": "none"}, "notes_on_the_results": {"notes": ["The remaining notes are on the crystal's structure and ground state.", "The crystal lies 34 meV per atom above another structure of this formula, one from the Materials Project in space group Pnma."]}, "run_times": {"this_property": ["Our DFT code, r²SCAN single point with Bader charges (12 atoms, 392 k-points): 12 s on 16 vCPUs (Intel Xeon)."]}}